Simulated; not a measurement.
{"formula": "Y2Ag2Te3Se", "space_group": "Cm", "property": "relaxed structure and formation energy", "method": {"name": "r²SCAN+rVV10", "program": "dft", "known_error": "On compounds with a large volume per atom in our tests, it missed measured formation enthalpies by 0.06 eV per atom and volumes by 1.7% on average. Its competing phases and elements may have used any of our builds. Put on one zero, their energies agreed within 0.13 meV per atom in nine of ten, but about one magnetic run in fifty ended in another state."}, "notes": ["A learned potential took the relaxation's first steps, and DFT finished it. No distortion of lower symmetry was looked for, except any that an order of spins or orbitals brings, so the crystal may be unstable against one.", "The values with spin–orbit coupling rest on a further run, with no atom moved. All the others leave it out.", "The hull is built from a list of measured and predicted phases of these elements, in the same method. Most of those were relaxed by a learned potential and then loosely by DFT, which in a few left the potential's cell as it was.", "In our tests the cohesive energies of 22 transition metals missed by 0.4 eV per atom on average, and a compound carries its elements' errors in proportion.", "A label such as Y1 counts that element's sites, in the structure's order.", "Our list of phases has no other structure of this formula, so none was compared.", "r²SCAN+rVV10 puts Cu's and Ag's filled d levels too high, so such a compound's gap is typically 0.6 to 1.1 eV too narrow, and can close."], "values": {"formation_energy_eV_per_atom": -1.163, "energy_above_hull_meV_per_atom": 26, "cohesive_energy_eV_per_atom": 4.32, "band_gap_eV": 0.94, "gap_is_direct": true, "least_direct_gap_eV": 0.94, "density_g_per_cm3": 6.35, "volume_Å3_per_atom": 27.97, "magnetic_order": "none", "formation_energy_with_spin_orbit_eV_per_atom": -1.156, "band_gap_with_spin_orbit_eV": 0.88, "least_direct_gap_with_spin_orbit_eV": 0.88, "dimensions_of_bonding": 3, "is_polar": true, "nearest_neighbours_Å": {"Ag–Te": 2.83, "Y–Se": 2.83}, "neighbours": {"Ag": "3 Te (1 at 2.83, 1 at 2.84 and 1 at 2.85 Å), 1 Se at 2.85 Å and 3 Y (1 at 3.53, 1 at 3.60 and 1 at 3.64 Å) [AgTe₃Se, with angles of 99 to 131°]", "Y1": "1 Se at 2.83 Å and 5 Te (3 at 3.04 and 2 at 3.11 Å) [YSeTe₅ octahedron, angles 84 to 95°]", "Y2": "2 Se at 2.83 and 2.92 Å, 4 Te (2 at 3.04, 1 at 3.08 and 1 at 3.13 Å) and 2 Ag at 3.53 Å [YSe₂Te₄ octahedron, angles 80 to 104°]", "Te1": "2 Ag at 2.85 Å and 3 Y (1 at 3.04, 1 at 3.08 and 1 at 3.13 Å)", "Te2": "2 Ag at 2.83 and 2.84 Å and 3 Y (2 at 3.04 and 1 at 3.11 Å)", "Se": "3 Y (2 at 2.83 and 1 at 2.92 Å) and 2 Ag at 2.85 Å"}, "lowest_mixture_of_other_formulas": [{"formula": "Y2Te3", "space_group": "Fddd", "share_of_atoms": 0.417, "formation_energy_eV_per_atom": -1.685, "structure_is_from": "the Materials Project"}, {"formula": "Ag2Te", "space_group": "P2_1/c", "share_of_atoms": 0.375, "formation_energy_eV_per_atom": -0.081, "structure_is_from": "the Materials Project"}, {"formula": "Y2Se3", "space_group": "Fddd", "share_of_atoms": 0.208, "formation_energy_eV_per_atom": -2.192, "structure_is_from": "the Materials Project"}], "energy_above_that_mixture_meV_per_atom": 26}, "structure": {"cell": {"a": 9.727, "b": 10.187, "c": 4.517, "beta": 90.65}, "sites": [["Ag", "4b", 0, 0.2469, 0], ["Y", "2a", 0.2513, 0, 0.184], ["Y", "2a", 0.7235, 0, 0.7722], ["Te", "2a", 0.9422, 0, 0.2703], ["Te", "4b", 0.2483, 0.2047, 0.6934], ["Se", "2a", 0.5408, 0, 0.2542]], "relaxed_in": "r²SCAN+rVV10", "before_relaxation": {"source": "a calculated one from the Open Quantum Materials Database", "space_group": "Cm", "cell": {"a": 9.745, "b": 10.169, "c": 4.609, "beta": 90.48}, "sites": [["Ag", "4b", 0, 0.248, 0], ["Y", "2a", 0.2579, 0, 0.1773], ["Y", "2a", 0.7302, 0, 0.7866], ["Te", "2a", 0.9479, 0, 0.2772], ["Te", "4b", 0.2494, 0.204, 0.6903], ["Se", "2a", 0.5471, 0, 0.263]]}}, "notes_on_the_results": {"notes": ["Through its 3 Te and 1 Se, Ag shares edges with 4 Y, and corners with 4 Ag (Ag–Te/Se–Ag 118 to 130°) and 4 Y. Through its 5 Te and 1 Se, Y1 shares edges with 4 Ag and 2 Y, and corners with 4 Ag and 8 Y (Y–Se/Te–Y 123 to 141°). Through its 4 Te and 2 Se, Y2 shares edges with 4 Ag and 2 Y, and corners with 4 Ag and 8 Y (Y–Se/Te–Y 123 to 141°).", "The formation energy is relative to fcc Ag, hcp Y (ferromagnetic in r²SCAN+rVV10, unlike the real metal; the moments lower that metal by about 40 meV per Y atom), trigonal Te and trigonal Se.", "No moments survive from a start with parallel spins.", "The band gap is direct, at Γ."]}, "run_times": {"relaxation_and_ground_state": ["The learned potential PET-MAD, first guess at the structure, which DFT may not use (8 atoms): 12 s on 4 vCPUs (Intel Xeon).", "r²SCAN+rVV10 single point, 4 runs (8 atoms): from 11 s (54 k-points) to 35 s (192 k-points) on 4 vCPUs (AMD EPYC), summing to 91 s.", "r²SCAN+rVV10 relaxation (8 atoms, 80 k-points, 7 steps): 13 s on 16 vCPUs (AMD EPYC).", "r²SCAN+rVV10 single point with band energies (8 atoms, 120 k-points, bands at 150 k-points): 17 s on 16 vCPUs (AMD EPYC).", "r²SCAN+rVV10 single point with band energies (8 atoms, 120 k-points, bands at 5 k-points): 16 s on 4 vCPUs (AMD EPYC).", "r²SCAN+rVV10+SOC single point with band energies (8 atoms, 54 k-points, bands at 10 k-points): 17 s on 16 vCPUs (AMD EPYC).", "Together these used 20 vCPU-minutes."]}}